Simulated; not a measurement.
{"formula": "Sc4OsCl4", "space_group": "C2/c", "property": "Seebeck coefficient against doping and temperature", "of": {"carriers": "electrons"}, "method": {"name": "Boltzmann equation at a constant relaxation time, on r²SCAN's bands with spin–orbit coupling", "program": "The DFT code and BoltzTraP2 26.3.1", "known_error": "In our tests on 18 doped crystals with gaps under 1 eV in r²SCAN, it missed 76 measured coefficients by 24 μV/K in the median, and nine in ten by under 100. Our checks add no k-points between the lines that a note describes, so a value can occasionally be off by several times what they show, above all where many bands cross near an edge, as in a supercell."}, "notes": ["Each mass is that of one parabolic band with as many electrons and the same conductivity or Seebeck coefficient. Those are of the electrons alone, and count the undoped crystal's own among them.", "The values without an axis are for grains of all orientations side by side. In so low a symmetry the axes are the conductivity's principal ones, which are found anew at each doping and temperature.", "While one sign of carrier conducts, the coefficient depends on how the relaxation time changes with energy, and not on its length. The second set of values has scattering in proportion to the density of states, which in doped crystals missed measurements by more, nearly always falling short, and sometimes had the wrong sign.", "Doping only moves the Fermi level in the static crystal's bands, which is crude at 10²¹ per cm³. Phonon drag and polarons are left out, and whether the crystal can be so doped or so heated isn't calculated.", "The remaining notes are on the crystal's structure and ground state.", "With spin–orbit coupling a gap in r²SCAN is usually too narrow, so it needn't be nearer the real one than the gap without."], "caution": "Some of these results are doubtful; see the notes after them.", "values": {"net_doping_per_cm3": [1e+18, 1e+19, 1e+20, 1e+21], "seebeck_coefficient_microvolt_per_K": {"300 K": [-726, -528, -334, -157], "600 K": [-156, -580, -403, -206], "900 K": [194, null, -376, -237]}, "seebeck_coefficient_with_scattering_by_density_of_states_microvolt_per_K": {"300 K": [-628, -430, -237, -88], "600 K": [204, -501, -351, -167], "900 K": [388, 325, -253, -209]}, "seebeck_coefficient_by_axis_microvolt_per_K": {"best conducting": {"300 K": [-720, -522, -328, -151], "600 K": [182, -562, -399, -203], "900 K": [368, 290, -326, -237]}, "second": {"300 K": [-716, -519, -325, -155], "600 K": [-695, -596, -399, -203], "900 K": [-510, -516, -408, -243]}, "third": {"300 K": [-750, -552, -355, -167], "600 K": [-708, -592, -413, -215], "900 K": [-494, -509, -424, -230]}}, "conductivity_over_relaxation_time_1e18_per_ohm_m_s": {"300 K": [0.0053, 0.053, 0.52, 4.4], "600 K": [0.0083, 0.036, 0.35, 3.2], "900 K": [0.14, 0.13, 0.28, 2.5]}, "conductivity_over_relaxation_time_by_axis_1e18_per_ohm_m_s": {"best conducting": {"300 K": [0.0072, 0.072, 0.7, 5.8], "600 K": [0.015, 0.046, 0.45, 4.1], "900 K": [0.33, 0.27, 0.38, 3.1]}, "second": {"300 K": [0.0049, 0.049, 0.47, 3.8], "600 K": [0.0049, 0.031, 0.3, 2.8], "900 K": [0.043, 0.056, 0.24, 2.2]}, "third": {"300 K": [0.0039, 0.039, 0.39, 3.6], "600 K": [0.0046, 0.03, 0.29, 2.7], "900 K": [0.038, 0.049, 0.23, 2.1]}}, "undoped_seebeck_coefficient_microvolt_per_K": {"600 K": 235, "900 K": 207}, "undoped_seebeck_coefficient_with_scattering_by_density_of_states_microvolt_per_K": {"600 K": 497, "900 K": 394}, "undoped_seebeck_coefficient_by_axis_microvolt_per_K": {"best conducting": {"600 K": 493, "900 K": 374}, "second": {"600 K": -665, "900 K": -508}, "third": {"600 K": -651, "900 K": -491}}, "undoped_conductivity_over_relaxation_time_1e18_per_ohm_m_s": {"600 K": 0.0086, "900 K": 0.14}, "undoped_conductivity_over_relaxation_time_by_axis_1e18_per_ohm_m_s": {"best conducting": {"600 K": 0.02, "900 K": 0.33}, "second": {"600 K": 0.003, "900 K": 0.042}, "third": {"600 K": 0.0028, "900 K": 0.037}}, "undoped_carriers_of_each_sign_per_cm3": {"600 K": 8.2e+17, "900 K": 1.5e+19}, "fermi_level_above_the_conduction_band_bottom_eV": {"300 K": [-0.15, -0.09, -0.03, 0.04], "600 K": [-0.35, -0.25, -0.13, 0.0], "900 K": [-0.4, -0.37, -0.25, -0.06]}, "conductivity_mass_in_electron_masses": {"300 K": [5.3, 5.3, 5.4, 6.4], "600 K": [8.1, 8.1, 8.1, 8.9], "900 K": [11, 11, 11, 11]}, "seebeck_mass_in_electron_masses": {"300 K": [6.1, 6.1, 6.2, 6.5], "600 K": [5.4, 5.4, 5.3, 5.1], "900 K": [4.6, null, 4.6, 4.4]}, "highest_power_factor_over_relaxation_time_1e10_W_per_m_K2_s": {"300 K": 11, "600 K": 14, "900 K": null}, "doping_at_that_power_factor_per_cm3": {"300 K": 9e+20, "600 K": 1e+21, "900 K": null}, "seebeck_coefficient_at_that_power_factor_microvolt_per_K": {"300 K": -165, "600 K": -206, "900 K": null}, "gap_of_these_bands_eV": 0.73}, "structure": {"cell": {"a": 11.408, "b": 11.266, "c": 6.147, "beta": 90.77}, "sites": [["Sc", "8f", 0.0774, 0.1822, 0.484], ["Sc", "8f", 0.1803, 0.0772, 0.0135], ["Os", "4e", 0, 0.9903, 0.25], ["Cl", "8f", 0.1205, 0.3025, 0.1011], ["Cl", "8f", 0.1944, 0.3867, 0.6022]], "relaxed_in": "r²SCAN", "starting_structure": "a calculated one from the Materials Project"}, "ground_state": {"method": "r²SCAN", "program": "dft", "energy_above_hull_meV_per_atom": 0, "magnetic_order": "none"}, "notes_on_the_results": {"notes": ["The undoped crystal's own electrons and holes change the coefficient by 10 μV/K or more up to 10¹⁹ per cm³ at 600 K and up to 10²⁰ at 900 K, and the second set's often at heavier doping and lower temperature too. Those values, of which some even have their sign reversed, hang on the gap, and on giving electrons and holes the same relaxation time. r²SCAN usually makes a gap too narrow. HSE06 gives these bands a gap of 1.30 eV.", "The electrons are so heavy that they may hop rather than move in bands, which the calculation assumes.", "The bands have a gap of 0.73 eV, against a gap of 0.86 eV without spin–orbit coupling.", "Within 0.3 eV of their bottom, the conduction bands have minima at Γ (one valley), at the zone-boundary point k = (1, 0, 0) (one valley, 0.04 eV higher), at Γ (one valley, 0.08 eV higher), at a point near k = (0.02, 0.48, 0) (2 valleys, 0.18 eV higher) and further off at other points. Here k is in the reciprocal axes of the conventional cell. Valleys with a barrier of under 15 meV between them count as one. Where two bands cross, the interpolation can make the crossing look like a valley.", "The sums count the calculated bands' states within 1.2 eV of the band edges, with BoltzTraP2's limit on the Fermi function's argument (fd._FD_XMAX) set to 60. For the second set, our script finds the mean squared velocity at each energy in bins of 0.005 meV, on up to eight randomly shifted k-meshes.", "BoltzTraP2 interpolated the bands from 353 k-points that symmetry leaves distinct, and misses further points near the edges by about 1 meV. The crystal's lattice planes lie up to 8.0 Å apart, so each k-point near a band edge was put on a line of 16 across the zone, at right angles to those planes. As a check, the sums were repeated with lines of half as many, with other random shifts. That changes the given tables of Seebeck coefficients and conductivities by 4% or less, with a coefficient's size taken as at least 86 μV/K and at most 500. Any that it changes by over 5%, or doesn't give, is null, as is an axis's coefficient wherever its conductivity is. So is any mass or power factor that rests on one, or itself changes by over 10%, or whose best doping isn't settled.", "The undoped values hang on the gap, and the coefficient above all on the assumption that electrons and holes have the same relaxation time. At 300 K so few carriers cross the gap that they aren't given.", "The highest power factor is sought among the dopings of 10¹⁷ to 10²¹ per cm³ that give the coefficient the carriers' own sign, and leave the Fermi level within 0.5 eV of the gap. At 600 K it is still rising at one of those limits.", "The remaining notes are on the crystal's structure and ground state.", "At its size, the gap in r²SCAN is typically 20 to 40% too narrow, by our tests, and can be under half the real one."]}, "run_times": {"this_property": ["r²SCAN+SOC single point with band energies, 2 runs (18 atoms, 48 k-points): 32 s (bands at 33 k-points) and 61 s (bands at 93 k-points) on 16 vCPUs (AMD EPYC).", "r²SCAN+SOC single point with band energies, 2 runs (18 atoms, 48 k-points): 3.6 min (bands at 134 k-points) and 3.9 min (bands at 135 k-points) on 16 vCPUs (Intel Xeon).", "BoltzTraP2, band interpolation and Boltzmann transport, 2 runs (18 atoms, 20 bands): 11 s (145 irreducible k-points) and 14 s (353 irreducible k-points) on 4 vCPUs (Intel Xeon).", "BoltzTraP2, band interpolation and search for valleys (18 atoms, 20 bands, 90 irreducible k-points): 2 s on 4 vCPUs (Intel Xeon).", "Together these used 2.5 vCPU-hours."]}}